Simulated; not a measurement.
{"property": "core-level binding energies and their shifts (XPS)", "surface": "bare α-Al₂O₃(0001)", "species": "WF6 (tungsten hexafluoride), adsorbed whole. Its W is bonded to 1 O of the surface; 2 of its F are each bonded to 1 Al of the surface. Within the slab 1 Al–O bond opened.", "structure_from": "r²SCAN+rVV10 in our DFT code relaxed it, after a search with a learned potential. It's the lowest structure found in which the adsorbate stays whole, but the search also met a lower product of a reaction. In that functional it lies at -2.20 eV from the clean slab and the free adsorbate.", "series": ["Core levels after adsorption of compounds of W on bare α-Al₂O₃(0001), changing the ligands", "Core levels after adsorption of the compounds MF6 on bare α-Al₂O₃(0001), changing the central atom M", "Core levels after adsorption of WF6 on bare oxides, changing the oxide", "Core levels after adsorption of WF6 on bare Al₂O₃, changing its form and face", "Core levels after adsorption of WF6 on α-Al₂O₃(0001), changing how the surface is ended"], "slab": "The slab was cut from the bulk crystal, with 4 Al–O₃–Al layers, of which the lowest is held. Its back is bare and relaxed. Here its cell has 56 Al, 84 O, W and 6 F in all, on 1.37 nm², which makes 0.73 of the added species per nm².", "definition": "A binding energy is the energy that takes one electron out of that atom's core shell, with the other electrons relaxed and the nuclei held, as in the main line of an X-ray photoelectron spectrum (XPS). It counts from the clean face's vacuum level, with the substrate's own lines held where they are on the clean face, as spectra are aligned in practice. A measured spectrum counts from the sample's Fermi level, and so lies several eV lower, so it's the distances between the lines here, the substrate's included, that compare with one. A shift is this line less the other, so that a positive one is a higher binding energy. Its initial-state part is the change in the depth of the shell's Kohn–Sham level without a hole, and its final-state part is the rest, which is negative where the hole is better screened. Satellites, multiplets and vibrations are left out.", "method": "Plane-wave PAW DFT in VASP 6.6.1, in r²SCAN, HSE06 and PBEsol, all on that one structure, with a cutoff of 450 eV, real-space projectors, Gaussian smearing of 0.05 eV, the Γ point, and the Coulomb kernel cut off across the vacuum. The PAW files are Al_GW, O, W_sv_GW and F. Each energy is the difference of two self-consistent total energies, with and without the hole (ΔSCF). The hole is spherical and has no spin, and the rest of the core is frozen. The runs have no spin. The electron leaves the slab. Our own classical correction turns the thin slab, with a hole in every cell, into a thick solid with one hole. It treats the hole as a charge in a layered dielectric (after Komsa and Pasquarello, Phys. Rev. Lett. 110, 095505, 2013), whose permittivity is the slab's own answer to a field in r²SCAN. With a hole the bands' fillings are held, with few or no empty bands, so VASP's warnings of too few bands and of their order are expected. The energy is minimised until a step gains under 3 meV, or for at most 16 steps (twice, if those still gain over 30), in PBEsol from the ground state's orbitals, and then in each other functional from the last one's. That aims at the state which grows out of the ground state, though where the hole pulls an empty level down, electrons can drift into it. Charges are Bader's, from critic2, and count the hole's own. They're only a rough guide to a shift, since a hole makes its atom's basin swell, and the border between two atoms of one element moves easily. So a species' gain of Bader electrons overstates what the hole draws from the slab, most of all where its atom is bonded to the surface. A bond here is a distance within about 0.4 Å of the sum of two covalent radii.", "scale": "The calculation gives only differences, so each functional is made to match one measured line of each element, which no shift depends on: W 4f7/2 at 31.4 eV from the Fermi level in tungsten (as given by the X-Ray Data Booklet), with HSE06 made to match r²SCAN on a smaller cell of it; F 1s at 694.31 eV in HF gas (as given by Beach, 1985); O 1s at 539.9 eV in H2O gas (as given by Ozaki et al., 2016); Al 2p3/2 at 72.7 eV from the Fermi level in aluminium (as given by Preobrajenski et al., 2021), with HSE06 made to match r²SCAN on AlCl3 gas instead. ", "known_errors": "Our lab check was on OH, water and small molecules on oxides, half of them on TiO₂. r²SCAN missed 14 measured shifts between two lines of one element in one sample by 0.30 eV on average, or 11% of their mean size (HSE06 by 0.31 eV and PBEsol by 0.29 eV), and by 1.1 at most, and had the right sign in 14 of the 14 of 0.2 eV or more. It missed 4 distances between lines of unlike elements by 0.34 eV on average, or 0.16% (HSE06 by 0.26 eV and PBEsol by 0.53 eV), and by 0.5 at most. That met our own marks. It had no case like this one, with such a species on this sort of substrate, so these values' errors may be larger. A transition metal's own line in a compound is less sure: r²SCAN missed 6 measured shifts of Ti, Cr, Fe and Co between gases by 0.45 eV on average, or 18% (HSE06 by 0.30 eV). The scale of W and Al is set in a metallic crystal, and carries over to other materials less well. On such scales r²SCAN's binding energies of gases were off from measurements by -0.1 to +0.1 eV for Sn, -1.2 to -0.3 eV for Ti, -1.1 to -0.3 eV for Cr, +0.3 to +0.4 eV for Fe and +0.2 to +0.9 eV for Co (at most 0.3%), and no other element was tested. A distance between such a line and another element's has that error too, and shifts between like compounds should be surer. On the molecules by which we chose the PAW files, r²SCAN's shifts differed on average from those of all-electron PySCF, whose whole core relaxes, by 0.07 eV for W (1%; 4 molecules; 0.03 eV in the final-state part alone), 0.03 eV for F (3%; 8 molecules; 0.01 eV in the final-state part alone), 0.03 eV for O (2%; 8 molecules; 0.05 eV in the final-state part alone) and 0.15 eV for Al (6%; 6 molecules; 0.09 eV in the final-state part alone). In tests on a few insulators and semiconductors, a line moved by 0.03 eV on average and 0.16 at most with the holes twice as far apart, at the same coverage (21 holes, in PBEsol); by 0.03 eV on average and 0.10 at most with a thicker slab (9 holes, in PBEsol); by 0.01 eV on average and 0.08 at most with a finer k-mesh (15 holes, in PBEsol); by 0.03 eV on average and 0.13 at most with a cutoff of 600 eV and exact projectors (9 holes, in r²SCAN). Between our thin slabs of one compound, the distance of the substrate's own lines from each other varies by up to about 0.4 eV (0.7 in SrTiO₃). No shift of a surface species from a free molecule was checked against measurements, and such a one also has the error of the face's vacuum level. The lines are for this coverage, and include the field of the species in the other cells. In three PBEsol tests outside metals, a quarter of the coverage moved a line by 0.14 to 0.37 eV, or 14 to 27% of the species' change to the vacuum level. A line also depends on its structure: bonds 0.02 Å shorter moved one molecule's Hf 4f by 0.22 eV.", "doubts_on_the_structure": ["It counts as whole, but has 1 W–F bond stretched by over 18%, and so has gone part of the way to a reaction."], "substrate": {"about": "Its own lines are of a hole on one atom near the clean slab's middle, which is only 3 Å under its outermost atoms, moved by their initial-state shifts to the mean of that element's atoms there.", "binding_energy_eV": {"Al 2p3/2": {"r²SCAN": 78.69, "HSE06": 78.57, "PBEsol": 78.47}, "O 1s": {"r²SCAN": 535.34, "HSE06": 535.24, "PBEsol": 535.46}}, "electronic_permittivity_in_the_slab's_middle_in_r²SCAN": 3.2, "change_of_the_vacuum_level_from_the_clean_face's_in_r²SCAN_eV": 0.67}, "lines": [{"line": "W 4f7/2", "atom": "W1", "which_is": "W in WF6, bonded to 6 F, and to O of the surface", "atoms_like_it_with_itself": 1, "bond_lengths_ang": {"F": [1.85, 1.85, 1.85, 1.86, 2.09, 2.22], "surface O": [1.86]}, "height_over_the_clean_face's_outermost_heavy_atom_ang": 2.4, "binding_energy_eV": {"r²SCAN": null, "HSE06": null, "PBEsol": null}}, {"line": "F 1s", "atom": "F2", "which_is": "F in WF6, bonded to W, and to Al of the surface", "atoms_like_it_with_itself": 1, "bond_lengths_ang": {"W": [2.22], "surface Al": [1.75]}, "height_over_the_clean_face's_outermost_heavy_atom_ang": 2.3, "binding_energy_eV": {"r²SCAN": 691.28, "HSE06": 691.24, "PBEsol": 691.23}, "shifts": [{"from": "free WF6's F bonded to W", "eV": {"r²SCAN": -2.11, "HSE06": -2.21, "PBEsol": -2.11}, "initial-state_part_in_r²SCAN_eV": -1.64, "final-state_part_in_r²SCAN_eV": -0.47}], "in_r²SCAN": {"bader_charge_without_and_with_the_hole_e": [-0.79, -0.02], "species'_gain_of_bader_electrons_with_the_hole": 0.15, "correction_for_the_hole's_images_already_included_eV": 2.47}}, {"line": "F 1s", "atom": "F3", "which_is": "F in WF6, bonded to W, and to Al of the surface", "atoms_like_it_with_itself": 1, "bond_lengths_ang": {"W": [2.09], "surface Al": [1.8]}, "height_over_the_clean_face's_outermost_heavy_atom_ang": 2.0, "binding_energy_eV": {"r²SCAN": 691.65, "HSE06": 691.64, "PBEsol": 691.58}, "shifts": [{"from": "free WF6's F bonded to W", "eV": {"r²SCAN": -1.74, "HSE06": -1.81, "PBEsol": -1.76}, "initial-state_part_in_r²SCAN_eV": -1.09, "final-state_part_in_r²SCAN_eV": -0.65}], "in_r²SCAN": {"bader_charge_without_and_with_the_hole_e": [-0.77, -0.03], "species'_gain_of_bader_electrons_with_the_hole": 0.18, "correction_for_the_hole's_images_already_included_eV": 2.42}}, {"line": "F 1s", "atom": "F4", "which_is": "F in WF6, bonded to W", "atoms_like_it_with_itself": 4, "bond_lengths_ang": {"W": [1.85]}, "height_over_the_clean_face's_outermost_heavy_atom_ang": 2.7, "doubt": "Its energy was slow to settle, probably as electrons drifted into a level that the hole pulls down. So every functional's value may include some or all of that transfer, and a measured line may be split, or lie higher. ", "binding_energy_eV": {"r²SCAN": 690.63, "HSE06": 690.68, "PBEsol": 690.6}, "shifts": [{"from": "free WF6's F bonded to W", "eV": {"r²SCAN": -2.76, "HSE06": -2.77, "PBEsol": -2.74}, "initial-state_part_in_r²SCAN_eV": -1.57, "final-state_part_in_r²SCAN_eV": -1.19}], "in_r²SCAN": {"bader_charge_without_and_with_the_hole_e": [-0.58, 0.05], "species'_gain_of_bader_electrons_with_the_hole": 0.25, "range_of_the_like_atoms'_initial-state_shifts_from_this_one_eV": [-0.13, 0.47], "correction_for_the_hole's_images_already_included_eV": 2.5}}, {"line": "O 1s", "atom": "O5", "which_is": "surface O bonded to 2 Al, and to W of the species", "atoms_like_it_with_itself": 1, "bond_lengths_ang": {"Al": [1.89, 2.17], "species W": [1.86]}, "height_over_the_clean_face's_outermost_heavy_atom_ang": 0.6, "doubt": "Its energy was slow to settle, probably as electrons drifted into a level that the hole pulls down. So every functional's value may include some or all of that transfer, and a measured line may be split, or lie higher. ", "binding_energy_eV": {"r²SCAN": 537.21, "HSE06": 537.25, "PBEsol": 537.23}, "shifts": [{"from": "the substrate's own line", "eV": {"r²SCAN": 1.87, "HSE06": 2.02, "PBEsol": 1.77}, "initial-state_part_in_r²SCAN_eV": 2.31, "final-state_part_in_r²SCAN_eV": -0.44}], "in_r²SCAN": {"bader_charge_without_and_with_the_hole_e": [-1.27, -0.8], "correction_for_the_hole's_images_already_included_eV": 2.39}}, {"line": "Al 2p3/2", "atom": "Al6", "which_is": "surface Al bonded to 3 O, and to F of the species", "atoms_like_it_with_itself": 1, "bond_lengths_ang": {"O": [1.72, 1.73, 1.73], "species F": [1.8]}, "height_over_the_clean_face's_outermost_heavy_atom_ang": 0.3, "binding_energy_eV": {"r²SCAN": 78.83, "HSE06": 78.79, "PBEsol": 78.69}, "shifts": [{"from": "the substrate's own line", "eV": {"r²SCAN": 0.14, "HSE06": 0.22, "PBEsol": 0.22}, "initial-state_part_in_r²SCAN_eV": -0.35, "final-state_part_in_r²SCAN_eV": 0.49}], "in_r²SCAN": {"bader_charge_without_and_with_the_hole_e": [2.49, 2.99], "correction_for_the_hole's_images_already_included_eV": 2.23}}, {"line": "Al 2p3/2", "atom": "Al7", "which_is": "surface Al bonded to 3 O, and to F of the species", "atoms_like_it_with_itself": 1, "bond_lengths_ang": {"O": [1.7, 1.7, 1.89], "species F": [1.75]}, "height_over_the_clean_face's_outermost_heavy_atom_ang": 0.6, "binding_energy_eV": {"r²SCAN": 79.45, "HSE06": 79.43, "PBEsol": 79.28}, "shifts": [{"from": "the substrate's own line", "eV": {"r²SCAN": 0.76, "HSE06": 0.86, "PBEsol": 0.81}, "initial-state_part_in_r²SCAN_eV": 0.27, "final-state_part_in_r²SCAN_eV": 0.49}], "in_r²SCAN": {"bader_charge_without_and_with_the_hole_e": [2.49, 2.98], "correction_for_the_hole's_images_already_included_eV": 2.29}}, {"line": "Al 2p3/2", "atom": "Al8", "which_is": "surface Al bonded to 5 O", "atoms_like_it_with_itself": 1, "bond_lengths_ang": {"O": [1.79, 1.84, 1.86, 1.86, 1.89]}, "height_over_the_clean_face's_outermost_heavy_atom_ang": -1.5, "binding_energy_eV": {"r²SCAN": 78.91, "HSE06": 78.82, "PBEsol": 78.72}, "shifts": [{"from": "the substrate's own line", "eV": {"r²SCAN": 0.22, "HSE06": 0.25, "PBEsol": 0.24}, "initial-state_part_in_r²SCAN_eV": 0.08, "final-state_part_in_r²SCAN_eV": 0.14}], "in_r²SCAN": {"bader_charge_without_and_with_the_hole_e": [2.5, 2.96], "correction_for_the_hole's_images_already_included_eV": 2.11}}], "agreement_of_the_functionals": {"shifts_whose_sign_they_agree_on": 7, "shifts_whose_sign_they_disagree_on": 0, "their_mean_span": "0.09 eV, or 7% of the shifts' mean size"}, "clean_face's_top_atoms'_binding_energies_in_r²SCAN_eV": ["Al bonded to 3 O, 0.0 Å deep: 79.04", "O bonded to 3 Al, 0.1 Å deep: 535.48", "Al bonded to 6 O, 1.0 Å deep: 78.19", "Al bonded to 6 O, 1.3 Å deep: 78.65"], "structure": {"about": "In Å, with z along the outward normal. The atoms with lines are numbered, and the rest of the species and the slab's nearest atoms follow.", "cell_ang": [[12.576, 0.0, 0.0], [-6.288, 10.891, 0.0], [0.0, 0.0, 21.0]], "atoms": ["W1 0.00 0.00 0.00", "F2 -2.22 -0.03 -0.08", "F3 1.67 -1.20 -0.39", "F4 -0.51 -1.76 0.30", "O5 -0.49 -0.12 -1.79", "Al6 2.32 -1.37 -2.07", "Al7 -2.34 0.27 -1.79", "Al8 -0.29 -2.01 -3.87", "F 1.55 0.97 0.26", "F -0.36 0.10 1.81", "F -0.66 1.74 0.00", "O -2.40 1.83 -2.49", "O -3.38 -0.84 -2.55", "O 3.89 -1.94 -2.50", "O 2.08 0.27 -2.57", "O 1.05 -2.37 -2.65", "O 0.08 -3.54 -4.73", "O 0.80 -0.73 -4.65", "O -1.87 -1.43 -4.66", "O -1.44 -2.75 -2.56", "Al 0.63 0.77 -3.43", "O 0.22 2.26 -2.54", "Al 1.50 -3.95 -3.39", "Al -2.99 -2.36 -3.38", "O -5.02 1.16 -2.48", "Al -3.90 2.26 -3.37", "Al -1.21 -4.42 -2.34", "Al 5.04 -0.85 -3.35", "O -0.82 1.15 -4.58", "O 2.59 -3.01 -4.68", "O 3.68 -0.37 -4.67", "O 2.99 -4.37 -2.49", "O -2.71 -3.85 -4.65", "O 4.67 0.68 -2.50", "Al -4.80 -0.32 -3.66"]}, "run_times": ["the ground state of a slab in VASP, in PBEsol and then r²SCAN and then HSE06, with its answer to a field (147 atoms): 1,457 s on 16 vCPUs (Intel Xeon).", "a core hole of a slab in VASP, in PBEsol and then r²SCAN and then HSE06, 8 runs (147 atoms): 1,070 to 2,426 s each on 16 vCPUs (AMD EPYC, Intel Xeon)."]}